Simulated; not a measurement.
{"formula": "Ho2O2(CN2)", "space_group": "P-3m1", "property": "large polarons", "method": {"name": "r²SCAN, by Fröhlich's model and Feynman's solution of it, from the band masses, the Born charges and the vibrations at Γ", "program": "our DFT code", "known_error": "In our tests on six simple semiconductors and halides, the electrons' coupling lay within 20% of the value that follows from measurements in five (listed by Devreese, arXiv:cond-mat/0004497) and was half of it in CuCl (whose measured phonon we took from memory), and holes, edges of d or f bands and compounds of Pb, Bi or Po weren't tested; none of those tests used our PAW files with 4f in the core."}, "notes": ["With 4f held in the core, the band edges are those of the other electrons, and the real crystal may have a 4f level between them.", "Masses are in electron masses, at the polar phonons' energy from each band edge, and α is the Fröhlich coupling. The model leaves out short-range forces, which can trap a carrier whatever its α.", "Here k is in the reciprocal vectors of the cell that is given.", "The remaining notes are on the crystal's structure and ground state.", "Ho is calculated as trivalent, with its 4f electrons held in the core, so their moment and levels are left out. Its PAW file is pslibrary's, regenerated with an added f projector that was set by agreement with VASP.", "The gap in r²SCAN is usually too narrow, but the 4f levels that are left out, above all Pr's and Tb's, can really lie inside a wide gap, and make the real one narrower still."], "caution": "Some of these results are doubtful; see the notes after them.", "values": {"electron_frohlich_coupling": 2.16, "electron_polaron_binding_meV": 141, "electron_polaron_mass_m_e": 1.1, "hole_frohlich_coupling": 5.4, "hole_polaron_binding_meV": 370, "hole_polaron_mass_m_e": null, "mean_longitudinal_polar_phonon_meV": 63}, "structure": {"cell": {"a": 3.679, "c": 8.131}, "sites": [["Ho", "2d", "1/3", "2/3", 0.3233], ["C", "1a", 0, 0, 0], ["O", "2d", "1/3", "2/3", 0.6026], ["N", "2c", 0, 0, 0.1509]], "relaxed_in": "r²SCAN", "starting_structure": "a calculated one from the Materials Project"}, "ground_state": {"method": "r²SCAN", "program": "our DFT code", "energy_above_hull_meV_per_atom": 0, "magnetic_order_without_4f_moments": "none"}, "notes_on_the_results": {"notes": ["ε∞ is 3.82 and ε₀ is 10.8, and 1/ε∞ − 1/ε₀, as a mean over directions, is 0.171. The longitudinal polar modes that screen most lie between 31 and 83 meV.", "Electrons, at Γ: the conductivity mass is 0.70, and α uses ⟨√m⟩² = 0.72. Summed over the polar modes, α is 2.16, and with a mean phonon of 63 meV the length √(ħ/2mω) is 9.2 Å. The polaron is bound by 141 meV, and its mass is 1.1.", "Holes, at a point near k = (0.05, 0, 0.1): the conductivity mass is 3.6, and α uses ⟨√m⟩² = 4.5. Summed over the polar modes, α is 5.40, and with a mean phonon of 63 meV the length √(ħ/2mω) is 3.7 Å. The polaron is bound by 370 meV, and its mass is 27. With the band's anisotropy, the coupling is taken to add to the polaron's mass as α = 6.10 would in a round band. By direction and band, the masses run from about 1.9 to 9.3 or more, so one mass stands for them only roughly. The polaron's mass counts as no value, since at so strong a coupling it rises steeply with any error in α, and the carrier may trap itself.", "The remaining notes are on the crystal's structure and ground state.", "An estimate puts this formula's other structure higher. It rests on a stored DFT result in VASP's r²SCAN, shifted by a fit to the scale of our DFT code's r²SCAN. Only the shift depends on a structure that a learned potential relaxed."]}, "run_times": {"this_property": ["Our DFT code, r²SCAN DFPT Γ-point phonons, permittivity and Born charges with their ground state (7 atoms, 108 k-points, 144-point k-mesh for the field's response in a reduced basis, 400-point k-mesh for the sum of the electric susceptibility): 74 s on 4 vCPUs (AMD EPYC).", "Our DFT code, r²SCAN single point with band energies, 3 runs (7 atoms, 108 k-points): from 4 s (bands at 1 k-point) to 9 s (bands at 56 k-points) on 4 vCPUs, summing to 20 s.", "Together these used 6.3 vCPU-minutes."]}}